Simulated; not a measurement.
{"formula": "CsAg3Cd4F12", "space_group": "Im-3", "property": "relaxed structure and formation energy", "method": {"name": "r²SCAN", "program": "dft", "known_error": "On oxides and halides in our tests, it missed measured formation enthalpies by 0.07 eV per atom and volumes by 1% on average. Its competing phases and elements may have used any of our builds. Put on one zero, their energies agreed within 0.13 meV per atom in nine of ten, but about one magnetic run in fifty ended in another state."}, "notes": ["A learned potential took the relaxation's first steps, and DFT finished it. No distortion of lower symmetry was looked for, except any that an order of spins or orbitals brings, so the crystal may be unstable against one.", "The hull is built from a list of measured and predicted phases of these elements, in the same method. Most of those were relaxed by a learned potential and then loosely by DFT, which in a few left the potential's cell as it was.", "In our tests the cohesive energies of 22 transition metals missed by 0.4 eV per atom on average, and a compound carries its elements' errors in proportion.", "The formation energy is relative to bcc Cs, fcc Ag, hcp Cd and F₂ molecules.", "Our list of phases has no other structure of this formula, so none was compared.", "r²SCAN puts Cu's and Ag's filled d levels too high, so such a compound's gap is typically 1 to 2 eV too narrow, and can close."], "values": {"formation_energy_eV_per_atom": -2.114, "energy_above_hull_meV_per_atom": 39, "cohesive_energy_eV_per_atom": 3.32, "band_gap_eV": 1.61, "gap_is_direct": true, "least_direct_gap_eV": 1.61, "density_g_per_cm3": 6.02, "volume_Å3_per_atom": 15.65, "magnetic_order": "none", "dimensions_of_bonding": 3, "is_polar": false, "nearest_neighbours_Å": {"Cd–F": 2.23, "Ag–F": 2.39, "Cs–F": 3.07}, "neighbours": {"Cs": "12 F at 3.07 Å [CsF₁₂ icosahedron]", "Ag": "4 F at 2.39 Å [AgF₄ square]", "Cd": "6 F at 2.23 Å [CdF₆ octahedron]", "F": "2 Cd at 2.23 Å, 1 Ag at 2.39 Å and 1 Cs at 3.07 Å"}, "shortest_distances_of_other_pairs_Å": {"Cs–Cd": 3.7, "Ag–Cd": 3.7}, "lowest_mixture_of_other_formulas": [{"formula": "CdF2", "space_group": "Fm-3m", "share_of_atoms": 0.45, "formation_energy_eV_per_atom": -2.495, "structure_is_from": "the Materials Project"}, {"formula": "AgF", "space_group": "P6_3/mmc", "share_of_atoms": 0.3, "formation_energy_eV_per_atom": -1.159, "structure_is_from": "our own calculations"}, {"formula": "CsCdF3", "space_group": "Pm-3m", "share_of_atoms": 0.25, "formation_energy_eV_per_atom": -2.729, "structure_is_from": "the Materials Project"}], "energy_above_that_mixture_meV_per_atom": 39}, "structure": {"cell": {"a": 8.554}, "sites": [["Cs", "2a", 0, 0, 0], ["Ag", "6b", 0, 0.5, 0.5], ["Cd", "8c", 0.25, 0.25, 0.25], ["F", "24g", 0, 0.196, 0.3008]], "relaxed_in": "r²SCAN", "before_relaxation": {"source": "a calculated one from the Alexandria database", "space_group": "Im-3", "cell": {"a": 8.721}, "sites": [["Cs", "2a", 0, 0, 0], ["Ag", "6b", 0, 0.5, 0.5], ["Cd", "8c", 0.25, 0.25, 0.25], ["F", "24g", 0, 0.1941, 0.2999]]}}, "notes_on_the_results": {"notes": ["Through its 4 F, Ag shares corners with 8 Cd. Through its 6 F, Cd shares corners with 6 Ag and 6 Cd (Cd–F–Cd 147°). That count leaves out Cs.", "The AgF in the mixture lies 20 meV per atom below a measured form, which is in space group Fm-3m (COD 9008598).", "No moments survive from a start with parallel spins.", "The band gap is direct, at Γ."]}, "run_times": {"relaxation_and_ground_state": ["The learned potential PET-MAD, first guess at the structure, which DFT may not use (20 atoms): 11 s on 4 vCPUs (Intel Xeon).", "r²SCAN single point, 2 runs (20 atoms): 13 s (3×3×3 k-mesh, spin-polarised) and 15 s (5×5×5 k-mesh) on 4 vCPUs (Intel Xeon).", "r²SCAN relaxation (20 atoms, 3×3×3 k-mesh, 4 steps): 11 s on 4 vCPUs (Intel Xeon).", "r²SCAN single point with band energies, 2 runs (20 atoms, 3×3×3 k-mesh): 8 s (bands at 2 k-points) and 16 s (bands at 21 k-points) on 4 vCPUs (Intel Xeon).", "Together these used 4.9 vCPU-minutes."]}}